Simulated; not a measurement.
{"formula": "Mg3WN4", "space_group": "Pmn2_1", "property": "band gap's change with temperature", "method": {"name": "the non-adiabatic theory of Allen, Heine and Cardona, with r²SCAN's electrons and harmonic phonons from displaced atoms in a supercell, and a learned potential's thermal expansion", "program": "VASP 6.6.1, with our DFT code for the Born charges, the electronic permittivity and the expansion's effect on the gap; UPET 0.3.1 for the learned potentials; phonopy 4.13.0 to test the phonons; and our own scripts for the force constants, the longest polar waves, Fröhlich's estimate and the expansion", "known_error": "In our tests on tetrahedral group IV, III–V and II–VI semiconductors, 12 slopes near 300 K were typically 12% off measurement, mostly too gentle, and 15 zero-point shifts 40% off (most against the values in Miglio et al., arXiv:2011.12765), mostly too large in size, but other crystals may err far more: in LiH the method missed nearly all of the gap's measured fall from 0 to 300 K."}, "notes": ["Each shift, and each change of the cell, is from the static crystal, whose atoms are at rest. A band edge's shift is positive upward in energy. The edges' wave vectors are the ground state's, and a real or warm crystal may order its valleys otherwise. Excitons, spin–orbit coupling and the phonons' anharmonicity are left out.", "The thermal expansion is by the quasi-harmonic approximation to first order, in the learned potential PET-OMAD, on a structure that the potential relaxed and DFT didn't. Its strains are put on the cell that is given, and DFT gives their effect on the gap.", "Such potentials' expansions are typically 10 to 20% off measurement, and sometimes far more, and they often err on which axis expands more.", "The phonons were calculated in one supercell, of 64 atoms and with one wave vector for its electrons, and interpolated to a mesh of 12×14×16, with a correction for longer polar waves.", "A broadening of the levels by 20 meV leaves the polar phonons' part of the slope unsure by about 20%, and usually too steep.", "The interpolation has the atoms' dipoles but not their quadrupoles, which overstates the piezoelectric coupling to sound, and can steepen the gap's fall by a few hundredths of a meV/K.", "With W, spin–orbit coupling can change an edge and its shift.", "Fröhlich's binding, αħω, is what the field of the polar phonons alone would give a carrier at its band edge, and is only for comparison. Its mass is the square of the mean of √m over directions and over the edge's bands, a polar phonon's energy from the edge.", "A band edge's k is in the reciprocal vectors of the cell that is given.", "The gap at 300 K is the ground state's gap without spin–orbit coupling plus the shift, so it has that gap's error.", "The remaining notes are on the crystal's structure and ground state.", "The gap in r²SCAN is typically 20 to 30% too narrow, by our tests."], "caution": "Some of these results are doubtful; see the notes after them.", "structure": {"cell": {"a": 6.734, "b": 5.821, "c": 5.243}, "sites": [["Mg", "2a", 0, 0.1622, 0], ["Mg", "4b", 0.2477, 0.3312, 0.4994], ["W", "2a", 0, 0.8295, 0.4911], ["N", "2a", 0, 0.1361, 0.5978], ["N", "2a", 0, 0.8271, 0.1378], ["N", "4b", 0.2308, 0.6772, 0.5986]], "relaxed_in": "r²SCAN", "starting_structure": "a calculated one from the Open Quantum Materials Database"}, "values": {"slope_at_300_K_meV_per_K": -0.66, "zero_point_shift_meV": -460, "shift_at_300_K_meV": -572, "change_from_0_to_300_K_meV": -112, "band_gap_at_300_K_in_r²SCAN_eV": 3.55, "by_vibrations_at_a_fixed_lattice": {"slope_at_300_K_meV_per_K": -0.62, "zero_point_shift_meV": -437, "shift_at_300_K_meV": -545}, "by_thermal_expansion": {"slope_at_300_K_meV_per_K": -0.04, "zero_point_shift_meV": -23, "shift_at_300_K_meV": -27}, "valence_edge_at_a_fixed_lattice": {"at": "a point near k = (0, 0, 0.38)", "slope_at_300_K_meV_per_K": 0.31, "zero_point_shift_meV": 186, "shift_at_300_K_meV": 240}, "conduction_edge_at_a_fixed_lattice": {"at": "the zone-boundary point k = (0.5, 0, 0.5)", "slope_at_300_K_meV_per_K": -0.31, "zero_point_shift_meV": -251, "shift_at_300_K_meV": -305}, "frohlich_coupling": {"hole": 2.0, "electron": 2.5}, "frohlich_binding_meV": {"hole": 169, "electron": 212}, "frohlich_mass_m_e": {"hole": 2.2, "electron": 3.5}, "mean_electronic_permittivity": 4.6, "mean_static_permittivity": 8.7, "mean_polar_phonon_meV": 85, "mean_phonon_meV": 53, "rms_displacement_along_one_axis_pm": {"N": {"0 K": 5.2, "300 K": 7.2}, "Mg": {"0 K": 5.0, "300 K": 7.5}, "W": {"0 K": 2.6, "300 K": 5.4}}, "volume_change_in_a_learned_potential_percent": {"0 K": 0.81, "300 K": 0.95}, "axes_change_at_300_K_in_a_learned_potential_percent": {"a": 0.32, "b": 0.33, "c": 0.29}}, "ground_state": {"method": "r²SCAN", "program": "our DFT code", "energy_above_hull_meV_per_atom": 0, "band_gap_eV": 4.12, "band_gap_with_spin_orbit_eV": 4.06, "magnetic_order": "none"}, "notes_on_the_results": {"notes": ["A second learned potential, PET-MAD, gives its own expansion, likewise of a structure that it relaxed, which moves the gap by −24 meV at 0 K and −30 meV at 300 K, with a slope of −0.046 meV/K.", "Halving that mesh moves the shifts at 0 and 300 K by 1 and 8 meV, and the slope by 0.01 meV/K.", "Another valley lies close to the valence edge, and may shift differently.", "Another valley lies close to the conduction edge, and may shift differently.", "In VASP's runs for the vibrations, the gap between the wave vectors of the ground state's edges is 4.09 eV before any shift."]}, "run_times": {"this_property": ["Our DFT code, r²SCAN single point (16 atoms, 48 k-points): 9 s on 4 vCPUs (Intel Xeon 6975P-C).", "Our DFT code, r²SCAN DFPT permittivity and Born charges with their ground state (16 atoms, 48 k-points, further k-points of its own for the field's response): 14 s on 4 vCPUs (AMD EPYC 9R45).", "The learned potential PET-OMAD, relaxation, and quasi-harmonic phonons in supercells (16-atom unit cell): 3.1 min on 4 vCPUs (AMD EPYC).", "Our DFT code, r²SCAN single point, 7 runs (16 atoms, 200 k-points): 23 to 25 s each on 4 vCPUs (AMD EPYC), summing to 2.8 min.", "Our DFT code, r²SCAN single point with band energies, 14 runs (16 atoms, 48 k-points): from 10 s (bands at 1 k-point) to 24 s (bands at 51 k-points) on 4 vCPUs (AMD EPYC), summing to 4.3 min.", "The learned potential PET-MAD, relaxation, and quasi-harmonic phonons in supercells (16-atom unit cell): 4.3 min on 4 vCPUs (AMD EPYC)."]}}